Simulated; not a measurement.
{"formula": "C10H12N2O", "space_group": "P-1", "property": "refractive index and optical absorption", "method": {"name": "r²SCAN+rVV10 by independent particles, moved to HSE06's gap, without excitons, local fields, phonons or spin–orbit coupling", "program": "dft", "known_error": "In our tests on three crystals of molecules or rare-gas atoms the refractive index was 6 to 9% too high, partly because their relaxed cells are denser than the measured ones."}, "notes": ["Local fields, which are strong in a molecule or a molecular ion, would lower the index most along its bonds, and can halve the birefringence, though they hardly changed a carbonate's.", "The onsets rest on HSE06's gap, which is too narrow in such crystals, and leave out excitons, which lower a real edge and so take back much of that error, or reverse it. In our two tests, that gap lay 0.3 and 0.4 eV above the measured edge of absorption.", "The remaining notes are on the crystal's structure and ground state.", "In a crystal of molecules, the gap in r²SCAN+rVV10 was typically 35 to 45% narrower than by G₀W₀ in our tests."], "values": {"refractive_index_at_long_wavelengths": 1.8, "electronic_permittivity": 3.3, "refractive_index_at_589_nm": 1.88, "refractive_index_at_589_nm_by_polarisation": {"at 36° from b": 1.52, "at 37° from c": 1.81, "at 60° from b": 2.3}, "birefringence_at_long_wavelengths": 0.625, "birefringence_at_589_nm": 0.781, "abbe_number": 13, "onset_of_direct_absorption_at_1_per_μm_eV": 3.78, "onset_above_band_gap_eV": 0.14, "onset_of_direct_absorption_at_10_per_μm_eV": 3.81, "direct_absorption_at_589_nm_per_μm": 0, "efficiency_of_an_ideal_solar_cell_0.5_μm_thick_by_direct_absorption_percent": 0.3}, "structure": {"cell": {"a": 5.235, "b": 8.08, "c": 10.916, "alpha": 106.7, "beta": 95.05, "gamma": 89.82}, "sites": [["C", "2i", 0.0504, 0.1249, 0.2097], ["C", "2i", 0.0628, 0.198, 0.3424], ["C", "2i", 0.1201, 0.8481, 0.5875], ["C", "2i", 0.1407, 0.9955, 0.8527], ["C", "2i", 0.2257, 0.5406, 0.8644], ["C", "2i", 0.3141, 0.967, 0.6504], ["C", "2i", 0.3256, 0.0434, 0.7834], ["C", "2i", 0.368, 0.4401, 0.6421], ["C", "2i", 0.4228, 0.5598, 0.7772], ["C", "2i", 0.4705, 0.8311, 0.1548], ["H", "2i", 0.1112, 0.7915, 0.4842], ["H", "2i", 0.192, 0.1627, 0.1555], ["H", "2i", 0.1317, 0.6178, 0.0516], ["H", "2i", 0.1517, 0.0536, 0.9555], ["H", "2i", 0.2148, 0.2908, 0.3903], ["H", "2i", 0.1949, 0.478, 0.5946], ["H", "2i", 0.3281, 0.8057, 0.2152], ["H", "2i", 0.338, 0.3069, 0.6428], ["H", "2i", 0.388, 0.4628, 0.18], ["H", "2i", 0.4602, 0.0019, 0.5971], ["H", "2i", 0.4285, 0.6953, 0.7774], ["H", "2i", 0.4718, 0.5556, 0.4145], ["O", "2i", 0.0407, 0.4379, 0.8281], ["N", "2i", 0.2556, 0.6396, 0.9886], ["N", "2i", 0.457, 0.7524, 0.0338]], "relaxed_in": "r²SCAN+rVV10", "starting_structure": "a measured one from the Crystallography Open Database"}, "ground_state": {"method": "r²SCAN+rVV10", "program": "dft", "energy_above_hull_meV_per_atom": 183, "magnetic_order": "none"}, "notes_on_the_results": {"notes": ["Every transition is moved up by 0.76 eV, which makes the least direct gap 3.78 eV, as in HSE06. The band gap in HSE06 is 3.64 eV, and without phonons nothing is absorbed between the two.", "The transition across r²SCAN+rVV10's least direct gap, at Γ, is allowed: its Kane energy 2|p|²/m is 2.26 eV, as a mean over polarisations.", "The polarisations' onsets lie close together: their spread, from where one reaches 1 per μm to where all do, is 0.07 eV.", "Up to 11 eV, the mean ε₂, smoothed by 0.1 eV, has peaks of 8.8 at 4.0 eV, 2.6 at 5.1 eV, 2.9 at 6.2 eV and 1.7 at 6.9 eV.", "The mean indices, the absorption, its onsets and the efficiency are from n and k averaged over the three principal polarisations, whose permittivities are the eigenvalues of the complex tensor. The electronic permittivity is the mean of those eigenvalues in the static limit, and so needn't be the mean index squared.", "At photon energies where a polarisation has a negative ε₁ and an ε₂ under 0.05, it reflects light and hardly absorbs it, so its k counts as zero in the absorption, the onsets and the efficiency.", "The remaining notes are on the crystal's structure and ground state.", "Its volume ends 11% smaller and its cell's b ends 9% shorter than in the measured structure from which it began. The calculation leaves out thermal and zero-point expansion."]}, "run_times": {"this_property": ["HSE06 single point with band energies (50 atoms, 30 k-points, bands at 7 k-points): 48 s on 32 vCPUs (Intel Xeon).", "r²SCAN+rVV10 single point with independent-particle optics (50 atoms, 48 k-points, 24-point k-mesh for the optics, 181 bands, k·p interpolation between the k-points): 47 s on 16 vCPUs (Intel Xeon).", "r²SCAN+rVV10 single point with independent-particle optics (50 atoms, 48 k-points, 1 k-point for the optics, 68 empty bands): 40 s on 16 vCPUs (Intel Xeon).", "Together these used 49 vCPU-minutes."]}}